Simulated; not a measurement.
{"material": "amorphous Si₉₀Ba₁₀ oxynitride with 55% N", "nominal_atomic_percent": {"Ba": 4.02, "N": 32.91, "O": 26.93, "Si": 36.14}, "how_its_cells_were_made": "The learned potential PET-MAD-S 1.6 cooled 6 melts of about 97 atoms (starting temperature 3700 to 4300 K) at 81 to 94 K/ps, with its pressure corrected to DFT's, to 45% of their starting temperature, and then to 300 K in a few ps. VASP, in r²SCAN+rVV10 without spin, then relaxed each glass's atoms and volume at 0 K. Springs kept the hot anions from pairing. So fast a quench leaves more disorder than a real glass has, and the composition may really crystallise or unmix.", "cell": "Number 1 of 6. One cell's values scatter about the glass's.", "atoms_in_the_cell": {"Ba": 4, "N": 32, "O": 26, "Si": 35}, "structure": {"method": "A learned potential's quench, last relaxed in r²SCAN+rVV10 by our DFT code.", "cubic_cell_side_angstrom": 10.698, "positions_angstrom": {"Ba": [[0.28, 8.08, 3.07], [0.59, 10.15, 10.38], [0.31, 4.22, 4.63], [0.25, 6.23, 9.56]], "N": [[8.97, 4.5, 8.84], [6.49, 0.93, 0.42], [1.32, 8.51, 8.3], [8.49, 0.31, 9.51], [6.09, 8.16, 3.81], [0.46, 3.36, 7.26], [6.45, 6.19, 8.44], [8.8, 1.22, 2.06], [8.63, 2.18, 7.18], [3.38, 10.32, 7.83], [4.35, 7.08, 5.49], [8.83, 2.73, 0.17], [8.21, 6.99, 2.42], [0.43, 2.86, 2.12], [5.94, 0.68, 8.43], [2.21, 1.11, 0.98], [3.19, 4.1, 5.34], [2.29, 6.54, 4.15], [0.39, 0.03, 2.9], [2.93, 4.25, 2.59], [5.57, 10.7, 3.02], [5.06, 9.0, 1.26], [2.1, 8.99, 5.65], [8.71, 9.49, 4.2], [8.38, 10.24, 7.1], [7.31, 8.02, 6.26], [4.77, 6.5, 10.25], [4.41, 0.29, 5.66], [3.93, 5.18, 7.45], [7.7, 9.42, 1.71], [1.06, 5.7, 1.68], [7.31, 5.08, 0.43]], "O": [[2.24, 1.95, 3.72], [1.81, 1.11, 6.29], [9.41, 1.37, 4.68], [6.64, 8.79, 8.62], [6.58, 4.65, 3.12], [5.78, 3.72, 5.84], [4.26, 2.18, 10.19], [6.85, 5.91, 5.25], [7.29, 7.59, 10.6], [3.42, 7.06, 1.75], [2.05, 3.68, 0.01], [6.6, 3.09, 9.46], [6.8, 1.3, 5.12], [9.92, 8.14, 0.55], [3.45, 9.01, 3.54], [8.99, 7.39, 8.34], [4.0, 7.72, 8.03], [8.16, 3.6, 5.0], [2.03, 1.81, 8.98], [10.22, 8.28, 6.03], [1.61, 6.47, 6.56], [3.06, 8.67, 10.24], [8.98, 4.27, 2.4], [4.78, 2.42, 3.83], [0.07, 0.72, 8.07], [4.23, 2.34, 7.39]], "Si": [[9.18, 0.74, 7.95], [6.47, 6.27, 10.19], [8.18, 2.03, 5.53], [2.53, 5.95, 2.55], [7.72, 5.3, 2.11], [8.2, 1.15, 0.37], [4.71, 6.33, 8.47], [5.36, 0.99, 4.38], [1.03, 8.07, 6.72], [9.47, 2.82, 1.76], [8.69, 9.01, 5.93], [2.65, 2.16, 10.46], [6.05, 7.32, 5.29], [9.5, 0.29, 3.4], [8.39, 8.03, 0.95], [7.48, 7.49, 7.93], [2.78, 10.48, 6.19], [4.62, 0.73, 7.37], [4.93, 9.11, 2.97], [7.65, 8.52, 3.2], [7.93, 3.89, 10.0], [4.12, 7.81, 0.48], [4.34, 3.75, 6.62], [9.59, 3.48, 7.77], [3.1, 7.95, 4.7], [6.2, 10.32, 1.44], [7.22, 10.24, 8.47], [3.09, 5.8, 5.93], [5.74, 1.76, 9.8], [6.75, 4.41, 4.75], [1.53, 4.09, 1.51], [1.19, 1.87, 7.61], [3.33, 3.18, 3.84], [2.95, 8.82, 8.58], [1.37, 1.33, 2.41]]}}, "density": {"method": "The volume that VASP's r²SCAN+rVV10 gave after the learned potential's quench.", "known_error": "It was 4% from the measured density (root mean square) in 45 oxide glasses and dense films.", "g_per_cm3": 3.25}, "thermal_conductivity": {"method": "Calculated by the harmonic theory of Allen and Feldman, in r²SCAN+rVV10 without spin, by our plane-wave PAW DFT code. That relaxed the cell's atoms again at its volume, to 0.003 eV/Å, and found its force constants by perturbation theory, at 500 eV and Γ. They were interpolated to 4×4×4 wavevectors, with the long-ranged forces of the Born charges. A mode's diffusivity sums its couplings to the others by the heat flux, and we gave that sum's delta function a Gaussian's standard deviation of 1.7 meV, which is four spacings of the lower half of the modes. The modes have Bose–Einstein statistics, and the structure is frozen at every temperature. Anharmonicity, the long free paths of sound waves, any electrons' heat and a film's interfaces are left out.", "known_error": "It usually reads low, and it failed its check on films. For about 55 bulk oxide glasses at room temperature, it gave a median 0.8 of the measured value, and 0.65 to 1.1 for eight in ten. About a quarter of those were measured as diffusivities, which we multiplied by our own heat capacities. For 19 oxide and nitride films the median was 0.8 too, but that range was 0.5 to 1.6, and it predicted the changes between one laboratory's films no better than assuming none. In–Zn and In–Ga–Zn oxides read 0.45 to 0.75, and no oxide of Hf or Zr could be checked. Other temperatures are nearly unchecked, and the cold values can be much lower still, as Si₃N₄'s was at 100 K.", "at_300_k_w_per_m_k": 1.0, "along_x_y_and_z_at_300_k_w_per_m_k": [0.916, 1.0, 1.09], "by_temperature_w_per_m_k": {"100 K": 0.39, "150 K": 0.611, "200 K": 0.78, "250 K": 0.907, "300 K": 1.0, "400 K": 1.14, "500 K": 1.22, "600 K": 1.27}}, "dielectric_response": {"method": "Perturbation theory in r²SCAN+rVV10 by our DFT code, on a shifted 2×2×2 mesh, with the ions' part from the harmonic modes at Γ. One soft mode can dominate that part in a cell.", "known_error": "These weren't themselves checked against measurements. In 356 oxide cells both constants were a median 2% above those of a method in VASP, whose static constant erred by about 25% against measured oxides. That one was 1.6 to 1.8 times too high for five of nine films with much La or Zr, and only 0.4 to 0.6 of the four highest measured constants, those of Nb₂O₅, SrTa₂O₆, LaLuO₃ and a bismuth borate.", "electronic_dielectric_constant": 3.33, "static_dielectric_constant": 7.54, "mean_born_charges_e": {"Ba": 2.69, "N": -2.26, "O": -1.95, "Si": 3.21}}, "run_times": ["r²SCAN+rVV10 relaxation, perturbation theory with a field and Allen–Feldman sums in our DFT code (97 atoms): 342 s on 16 vCPUs (AMD EPYC)."]}